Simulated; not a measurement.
{"material": "amorphous SiO₂/largely crystalline HfO₂ with an oxide layer of 75% Ti and 25% Tb", "family": "dipole layers between amorphous silica and largely crystalline hafnia", "design": {"dopant": "Tb", "codopant": "Ti", "share": 75}, "added_cations_1e14_per_cm2": {"Tb": 1.81, "Ti": 5.44}, "method": "Learned potentials made this structure. NEP89 quenched the two films, and PET-MAD relaxed them, and then, with every mass set to 25 u, melted the middle of the stack at 5000 K, held it at 3200 K for 4.5 ps, cooled it to 1400 K in 9 ps and then to 100 K, and relaxed it. r²SCAN in our DFT code at 500 eV (PAW, Γ point, dipole correction) then relaxed it for up to 12 steps, towards 0.12 eV/Å. Atoms tagged 0 stayed where the potentials put them, and those tagged 2 moved as one body. The undoped stacks' and crystalline oxides' values were calculated beforehand in our DFT code, with the same PAW files. A threshold shift is the vacuum step of a blank, which is the same stack with a layer of HfO₂, less this stack's. The learned potential is poor for open 4f shells, so it melted Y in place of Tb, and only the DFT relaxation tells the two apart. There Tb is trivalent, with its 4f electrons held in the core, so their levels are left out of the gap.", "check_against_measurements": "This method missed its check: for six elements, differences between mean shifts were 0.32 V off, where 0.25 was allowed and predicting no change gives 0.44. That supports a large change's direction, and not its size. The other quantities are unchecked. No measured shift was compared for Tb. Measured with Ti alone, in other stacks: about +0.25 V for 1 nm of its oxide (Maeng et al., Applied Physics Letters 96, 082905, 2010).", "limits": "There is no silicon channel, gate metal or fixed charge, and the layer was put at the interface by hand. The potentials have no explicit long-range electrostatics. PET-MAD's energies favour large dipoles more than r²SCAN's do, so it probably exaggerates differences between layers. The slab's free faces can set its gap. The melt's height is fixed by an assumed volume for each oxide, which the added thickness mostly repeats.", "note": "This is one small glass. Its step scatters from glass to glass by 0.6 to 1.2 V, depending on the layer, so only the mean of many is a prediction. A state's shares are as our DFT code divides it among the atoms, and another division would give other shares.", "caution": "Some of these results are doubtful; see the notes after them.", "zero_of_the_shifts": "The blank only adds HfO₂ to HfO₂, which should shift nothing, yet its vacuum step lies 0.26 ± 0.05 V from that of the stack with no layer, for an unknown cause. So the zero of these shifts is unsure by about that much, and those from the blank were mostly more negative than the measured ones. This layer's mean shift is negative from the blank and positive from the stack with no layer, so the calculation doesn't show which way it moves a threshold.", "threshold_shift_of_all_cells_V": {"mean": -0.127, "standard_error": 0.06, "cells": 128, "mean_from_the_stack_with_no_layer": 0.138}, "r2SCAN": {"vacuum_step_hafnia_less_silica_eV": -0.184, "slab_gap_eV": 3.059, "highest_filled_state_shares": {"O": 0.94, "Si": 0.0, "Hf": 0.05, "Ti": 0.0, "Tb": 0.0}, "lowest_empty_state_shares": {"O": 0.18, "Si": 0.01, "Hf": 0.02, "Ti": 0.79, "Tb": 0.01}, "threshold_shift_V": -1.244, "largest_force_left_eV_per_angstrom": 0.073, "dopants": {"Tb": {"effective_coordination_number": 5.16, "oxygen_bond_angstrom": 2.272, "share_of_its_oxygens_on_Si": 0.42, "share_of_its_oxygens_on_Hf": 0.58}, "Ti": {"effective_coordination_number": 4.49, "oxygen_bond_angstrom": 1.888, "share_of_its_oxygens_on_Si": 0.42, "share_of_its_oxygens_on_Hf": 0.54}}, "Si_O_Si_bridges": 40, "oxygens_on_one_Si": 15, "O_O_bonds": 0}, "structure_from_the_learned_potentials": {"cell_angstrom": [10.5, 10.5, 29.0], "elements": "O Si Si Si O O O Si O O O Si Si O Si O Si Si Si O Si O O Si O O O Si Si O O O O O Si O O Si O O Si O O O O Si O O Si O O O O Si O Si O O O Si Si O O Si O O O O O O O O O O O O O O O Hf O O O Hf O O O Hf O O Hf O Hf O O O O Hf O O O Hf O O Hf O O Hf Hf Hf O O O Hf O Hf O O O O O Hf Hf Hf Hf O O O Hf Hf O O Hf O O O Hf Hf Hf O Hf O O O O O O O Ti Tb Tb O Ti O Ti O O O O Ti Ti O Ti O O O O", "tags": "00111100000110111001000110100110001110100111110011010100111110001101111012212111111212121221211121122221122121122121221212122111122212221121222111111111111111111111111", "positions_angstrom": [[3.377, 3.662, 5.919], [4.443, 4.417, 6.903], [7.215, 6.621, 9.042], [3.948, 9.314, 15.209], [2.699, 2.124, 15.011], [5.101, 3.842, 19.545], [4.053, 10.207, 8.367], [3.452, 9.07, 7.364], [10.32, 10.194, 5.732], [0.429, 7.787, 7.016], [9.6, 4.135, 7.23], [3.706, 9.935, 12.38], [4.868, 0.411, 9.597], [0.727, 4.237, 5.275], [4.227, 4.869, 12.585], [2.376, 0.258, 12.717], [10.384, 8.468, 13.344], [1.226, 7.245, 8.364], [0.24, 4.218, 8.349], [3.592, 7.777, 14.701], [5.361, 7.169, 6.847], [0.87, 9.965, 8.187], [9.397, 2.346, 5.242], [9.596, 8.429, 10.243], [0.702, 1.26, 10.041], [4.699, 8.564, 6.46], [4.405, 1.927, 9.748], [9.644, 3.925, 5.643], [10.428, 0.563, 8.862], [1.376, 7.918, 13.264], [8.315, 1.648, 10.889], [4.219, 6.012, 6.78], [7.773, 5.666, 7.874], [6.551, 6.678, 5.855], [0.747, 2.752, 10.697], [4.389, 4.28, 11.077], [10.262, 3.706, 9.782], [0.819, 9.331, 6.687], [8.288, 2.41, 15.965], [2.749, 7.837, 8.202], [1.814, 3.294, 6.122], [8.385, 7.603, 9.592], [4.731, 5.092, 16.001], [4.629, 9.942, 13.775], [5.518, 5.896, 12.615], [2.868, 7.387, 13.284], [6.019, 4.172, 6.51], [0.948, 5.666, 8.46], [7.697, 0.243, 10.492], [6.489, 0.332, 9.385], [9.992, 1.498, 7.609], [9.775, 8.523, 11.825], [1.41, 1.772, 5.711], [3.768, 3.383, 9.892], [2.364, 9.515, 6.236], [7.235, 5.285, 6.365], [3.633, 8.301, 12.158], [2.232, 3.294, 10.412], [0.503, 7.89, 9.681], [6.947, 2.69, 16.789], [6.901, 5.424, 11.834], [4.112, 3.984, 8.427], [5.928, 7.349, 8.375], [10.37, 1.303, 6.027], [6.709, 5.75, 10.271], [0.138, 2.712, 12.162], [1.483, 3.366, 7.719], [9.212, 10.054, 9.629], [4.541, 10.309, 11.065], [7.286, 3.899, 12.042], [2.951, 5.849, 12.84], [8.346, 4.826, 5.248], [0.113, 1.612, 15.157], [3.338, 5.242, 21.941], [10.337, 10.491, 21.938], [8.536, 9.084, 20.032], [6.837, 7.77, 21.751], [8.327, 7.554, 17.81], [8.567, 1.395, 20.121], [3.447, 7.673, 19.659], [5.08, 9.048, 20.038], [1.308, 4.513, 15.829], [5.138, 1.255, 20.065], [10.338, 3.768, 23.327], [0.103, 9.352, 18.544], [8.586, 2.475, 23.698], [7.0, 1.643, 18.055], [1.588, 1.105, 22.221], [7.026, 7.08, 14.976], [5.087, 7.727, 23.706], [3.338, 3.767, 23.323], [5.948, 7.082, 17.783], [5.089, 1.104, 22.221], [8.605, 10.092, 16.591], [1.572, 7.099, 20.19], [5.576, 2.509, 15.965], [3.336, 2.516, 21.737], [8.756, 10.489, 18.596], [3.149, 6.295, 18.155], [1.592, 4.915, 23.758], [3.338, 10.489, 21.935], [8.588, 6.36, 22.238], [1.587, 2.474, 23.691], [3.216, 9.268, 18.49], [8.757, 5.427, 18.147], [8.588, 10.171, 23.755], [10.338, 5.244, 21.945], [6.841, 7.915, 19.569], [10.337, 9.024, 23.333], [1.613, 4.952, 17.739], [0.094, 6.291, 18.258], [5.088, 2.473, 23.693], [10.33, 2.52, 21.74], [10.044, 3.578, 15.603], [5.088, 4.914, 23.756], [10.175, 7.768, 19.62], [10.329, 7.771, 21.752], [8.585, 7.728, 23.713], [10.313, 9.935, 14.024], [6.836, 2.518, 21.738], [1.617, 3.853, 19.492], [8.587, 1.108, 22.223], [6.886, 2.846, 19.692], [5.09, 6.356, 22.234], [6.839, 3.767, 23.326], [6.7, 9.64, 18.305], [3.654, 1.184, 18.085], [8.838, 5.308, 16.091], [7.078, 8.527, 16.459], [3.338, 9.023, 23.33], [6.84, 5.243, 21.943], [1.589, 10.17, 23.752], [10.365, 2.706, 19.561], [5.087, 10.17, 23.752], [1.585, 7.728, 23.705], [8.59, 4.916, 23.759], [4.947, 5.329, 17.984], [3.386, 2.619, 19.479], [6.838, 9.022, 23.332], [1.649, 1.354, 20.002], [1.588, 6.357, 22.235], [6.839, 10.49, 21.938], [3.336, 7.768, 21.749], [8.471, 6.49, 20.052], [4.253, 3.741, 13.697], [5.106, 9.366, 16.306], [7.9, 6.485, 12.538], [7.344, 9.595, 11.523], [1.692, 0.882, 14.414], [6.534, 8.343, 13.075], [1.671, 0.197, 17.88], [9.21, 4.273, 13.842], [4.891, 10.324, 18.716], [8.599, 3.922, 19.67], [8.718, 2.786, 12.437], [10.184, 3.875, 17.729], [10.252, 1.347, 18.129], [9.656, 7.402, 14.307], [8.257, 1.535, 13.554], [8.499, 6.049, 14.422], [4.094, 3.496, 15.545], [7.505, 9.604, 14.523], [8.831, 0.372, 14.89], [3.357, 3.724, 17.601], [5.126, 6.492, 20.08], [2.515, 10.053, 15.584], [6.91, 4.139, 17.668]]}, "structure_after_r2SCAN": {"cell_angstrom": [10.5, 10.5, 29.0], "elements": "O Si Si Si O O O Si O O O Si Si O Si O Si Si Si O Si O O Si O O O Si Si O O O O O Si O O Si O O Si O O O O Si O O Si O O O O Si O Si O O O Si Si O O Si O O O O O O O O O O O O O O O Hf O O O Hf O O O Hf O O Hf O Hf O O O O Hf O O O Hf O O Hf O O Hf Hf Hf O O O Hf O Hf O O O O O Hf Hf Hf Hf O O O Hf Hf O O Hf O O O Hf Hf Hf O Hf O O O O O O O Ti Tb Tb O Ti O Ti O O O O Ti Ti O Ti O O O O", "tags": "00111100000110111001000110100110001110100111110011010100111110001101111012212111111212121221211121122221122121122121221212122111122212221121222111111111111111111111111", "positions_angstrom": [[3.377, 3.662, 5.919], [4.443, 4.417, 6.903], [7.209, 6.61, 9.044], [4.075, 9.047, 15.104], [2.869, 1.895, 14.987], [5.28, 3.554, 19.444], [4.053, 10.207, 8.367], [3.452, 9.07, 7.364], [10.32, 10.194, 5.732], [0.429, 7.787, 7.016], [9.6, 4.135, 7.23], [3.808, 9.761, 12.298], [4.921, 0.376, 9.567], [0.727, 4.237, 5.275], [4.323, 4.721, 12.568], [2.489, 0.084, 12.671], [10.473, 8.319, 13.285], [1.226, 7.245, 8.364], [0.24, 4.218, 8.349], [3.625, 7.559, 14.553], [5.361, 7.169, 6.847], [0.87, 9.965, 8.187], [9.397, 2.346, 5.242], [9.591, 8.404, 10.236], [0.747, 1.251, 10.01], [4.699, 8.564, 6.46], [4.45, 1.884, 9.711], [9.644, 3.925, 5.643], [10.428, 0.563, 8.862], [1.432, 7.736, 13.034], [8.387, 1.608, 10.783], [4.219, 6.012, 6.78], [7.773, 5.666, 7.874], [6.551, 6.678, 5.855], [0.802, 2.734, 10.676], [4.509, 4.179, 11.049], [10.296, 3.692, 9.786], [0.819, 9.331, 6.687], [8.458, 2.154, 15.869], [2.749, 7.837, 8.202], [1.814, 3.294, 6.122], [8.385, 7.594, 9.562], [4.926, 4.857, 15.935], [4.749, 9.706, 13.682], [5.611, 5.753, 12.641], [2.928, 7.215, 13.118], [6.019, 4.172, 6.51], [0.948, 5.666, 8.46], [7.729, 0.212, 10.432], [6.532, 0.301, 9.31], [9.992, 1.498, 7.609], [9.744, 8.452, 11.824], [1.41, 1.772, 5.711], [3.82, 3.336, 9.878], [2.364, 9.515, 6.236], [7.235, 5.285, 6.365], [3.711, 8.141, 12.012], [2.287, 3.274, 10.4], [0.504, 7.881, 9.68], [7.118, 2.434, 16.706], [6.965, 5.302, 11.802], [4.112, 3.984, 8.427], [5.928, 7.349, 8.375], [10.37, 1.303, 6.027], [6.717, 5.729, 10.267], [0.207, 2.651, 12.14], [1.483, 3.366, 7.719], [9.236, 10.02, 9.604], [4.629, 10.232, 11.016], [7.334, 3.774, 11.971], [3.012, 5.668, 12.728], [8.346, 4.826, 5.248], [0.281, 1.434, 15.099], [3.505, 4.948, 21.851], [10.504, 10.197, 21.848], [8.693, 8.814, 19.962], [7.004, 7.475, 21.661], [8.552, 7.356, 17.726], [8.728, 1.121, 20.032], [3.602, 7.403, 19.576], [5.253, 8.765, 19.978], [1.455, 4.32, 15.729], [5.309, 0.974, 19.99], [10.505, 3.474, 23.237], [0.282, 9.103, 18.507], [8.753, 2.18, 23.608], [7.168, 1.388, 17.965], [1.754, 0.811, 22.131], [7.168, 6.885, 14.898], [5.254, 7.433, 23.616], [3.505, 3.473, 23.234], [6.2, 6.782, 17.714], [5.256, 0.81, 22.131], [8.794, 9.875, 16.519], [1.739, 6.804, 20.088], [5.757, 2.263, 15.861], [3.503, 2.222, 21.648], [8.94, 10.216, 18.531], [3.333, 6.038, 18.058], [1.758, 4.62, 23.668], [3.504, 10.195, 21.845], [8.754, 6.066, 22.148], [1.754, 2.18, 23.602], [3.389, 9.01, 18.428], [8.916, 5.182, 18.061], [8.755, 9.877, 23.665], [10.505, 4.95, 21.855], [7.01, 7.656, 19.501], [10.504, 8.73, 23.244], [1.782, 4.713, 17.65], [0.256, 6.022, 18.174], [5.254, 2.179, 23.603], [10.497, 2.226, 21.65], [10.207, 3.392, 15.519], [5.255, 4.619, 23.666], [10.343, 7.502, 19.537], [10.496, 7.477, 21.662], [8.752, 7.434, 23.623], [10.474, 9.764, 14.005], [7.003, 2.223, 21.648], [1.784, 3.581, 19.382], [8.754, 0.813, 22.134], [7.071, 2.572, 19.619], [5.257, 6.062, 22.144], [7.006, 3.472, 23.236], [6.851, 9.384, 18.212], [3.847, 0.924, 18.002], [8.997, 5.112, 16.005], [7.274, 8.302, 16.396], [3.505, 8.728, 23.24], [7.006, 4.948, 21.853], [1.756, 9.876, 23.662], [10.534, 2.445, 19.476], [5.253, 9.875, 23.663], [1.752, 7.434, 23.615], [8.756, 4.621, 23.669], [5.138, 5.074, 17.93], [3.549, 2.348, 19.39], [7.005, 8.728, 23.242], [1.828, 1.081, 19.896], [1.755, 6.063, 22.145], [7.005, 10.195, 21.848], [3.502, 7.473, 21.66], [8.628, 6.217, 19.948], [4.34, 3.563, 13.643], [5.267, 9.006, 16.156], [8.016, 6.333, 12.469], [7.377, 9.554, 11.445], [1.848, 0.678, 14.377], [6.676, 8.219, 13.021], [1.837, -0.057, 17.773], [9.267, 4.088, 13.777], [5.059, 10.062, 18.679], [8.772, 3.655, 19.582], [8.79, 2.674, 12.394], [10.337, 3.621, 17.62], [10.412, 1.095, 18.05], [9.788, 7.232, 14.256], [8.413, 1.349, 13.453], [8.624, 5.87, 14.358], [4.268, 3.27, 15.501], [7.678, 9.438, 14.461], [8.988, 0.229, 14.854], [3.524, 3.463, 17.496], [5.278, 6.208, 19.976], [2.68, 9.822, 15.517], [7.1, 3.881, 17.56]]}, "notes_on_the_results": {"known_limit": "Where our DFT code holds a lanthanide's 4f shell in the core, it uses pslibrary's PAW files with an added f projector. That projector was set by agreement with VASP, so a repeat in VASP isn't wholly independent. "}, "run_times": ["melt and quench of 2 cells with the learned potential PET-MAD, 64 runs (167 atoms): 2,082 to 5,155 s each on 4 vCPUs (AMD EPYC, Intel Xeon).", "r²SCAN relaxation in our DFT code, 128 runs (167 atoms): 120 to 1,335 s each on 16 vCPUs (AMD EPYC, Intel Xeon).", "HSE06 single point in our DFT code, 4 runs (167 atoms): 457 to 1,070 s each on 16 vCPUs (AMD EPYC, Intel Xeon)."]}